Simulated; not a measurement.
{"formula": "MgO", "space_group": "Fm-3m", "property": "a calculation that gave no result", "of": {"calculation": "a search for hops corrected by DFT", "settings": {"ion": "Mg", "by": "interstitial", "directions": 1}}, "method": {"name": "a search for hops corrected by DFT, for the crystal as relaxed in r²SCAN", "program": "UPET 0.3.1, and the DFT code"}, "notes": ["The remaining notes are on the crystal's structure and ground state.", "The gap in r²SCAN is typically 20 to 30% too narrow, by our tests."], "caution": "The crystal's structure or ground state is in some doubt; see the notes after the results.", "structure": {"cell": {"a": 4.204}, "sites": [["Mg", "4a", 0, 0, 0], ["O", "4b", 0.5, 0.5, 0.5]], "relaxed_in": "r²SCAN", "starting_structure": "a measured one from the Crystallography Open Database"}, "ground_state": {"method": "r²SCAN", "program": "dft", "energy_above_hull_meV_per_atom": 0, "magnetic_order": "none"}, "notes_on_the_results": {"notes": ["No barrier is given for interstitial Mg, since DFT didn't settle the saddle in 10 steps from the learned potential's structure. The search ran in the learned potential PET-MAD, in a supercell of 54 atoms that repeats every 8.9 Å, with the crystal's lattice held. The interstitial is made by adding Mg²⁺, against a uniform background charge. As the potential relaxes it in this supercell, without DFT, the interstitial can rest in several forms. Form A is a pair of Mg atoms 2.14 Å apart that share one Mg site. Form B, which is 0.17 eV higher, is at (0.25, 0.25, 0.25), with 4 O at 1.85 Å and 4 Mg at 2.23 Å. In r²SCAN, form B is the lowest, and form A is as low. Energies are counted from the interstitial's lowest form, and the potential's values, in the same supercell, are in brackets. Those, and the lengths of the hops, come from structures that the potential relaxed and DFT didn't. The interstitial's hop calculated in r²SCAN is one from form A to form B, of 1.06 Å along ⟨111⟩, with its saddle at 2.14 eV (0.19). DFT's steps broke off before they had settled the saddle at 2.14 eV, so that energy is only the last step's, and is no result. The potential's own energies, on structures that it relaxed and DFT didn't, give 0.19 eV in this supercell. Taken as they stand, DFT's give a path in all three directions at 2.14 eV. That figure comes from a run that broke down, so it is no result. DFT starts each form from the potential's structure, and can relax it into another, so two forms with one energy in DFT may have become the same. The potential's own figures are also in doubt, since the interstitial's forms shift against each other by 0.17 eV between supercells of 54 and 324 atoms. Within one search, any second potential only recalculates the energies, with no atom moved, and its figures aren't given here.", "The remaining notes are on the crystal's structure and ground state.", "Learned potentials relaxed some other structures of this formula and put them higher, and DFT didn't calculate them, so one may still be lower."]}, "run_times": {"this_calculation": ["The learned potential PET-MAD, relaxations and nudged elastic bands for an interstitial's hops (55 atoms, at least 1 path, minima and saddles relaxed again with 325 atoms): 2.5 min on 16 vCPUs (AMD EPYC).", "The learned potential PET-MAD, finite-difference Hessian to precondition DFT's steps, 3 runs (55 atoms): 46 to 78 s each on 4 vCPUs (AMD EPYC), summing to 3.4 min.", "r²SCAN single point, 24 runs (55 atoms, 1 k-point, charged cell): 10 to 17 s each on 4 vCPUs (Intel Xeon), summing to 5.2 min.", "Together these used 75 vCPU-minutes."]}}